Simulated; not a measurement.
{"formula": "TaCoB", "space_group": "P2_1/m", "property": "orbital make-up of the electronic states", "method": {"name": "r²SCAN, with Löwdin's projections of the states", "program": "our DFT code", "known_error": "In our tests on 61 crystals, our DFT code and VASP agreed within 0.05 eV on a centre and 1 point on a share nine times in ten, but another choice of orbitals often changes a share by 10 to 60% of itself, and typically moves a centre by 0.1 eV, or by 0.3 for an early metal's d and 0.7 for a metal's p."}, "notes": ["Our DFT code projects the states on free atoms' orbitals, made orthogonal by Löwdin's method, and our own script averages over energy, so counts and shares are approximate.", "A shell's centre is the mean energy of the middle 80% of its filled states, over all its element's atoms, and its marks are the means around their 10% and 90% points. Its count includes its share of the bonds, so a formally empty shell has one too.", "Energies are from the Fermi level, and states are counted down to −12 eV, or −17 for Ta 5d and B 2p. A shell may have gaps between its marks, so its centre is a mean and needn't be a level. Weight in a distant band can pull a mark far out, and the centre too.", "Densities of states are of both spins, and are converged to about 5%, except beside narrow peaks and in dips. Those at the Fermi level are averaged over about 0.1 eV, so beside a steep edge they take in its tail.", "The rest of the states lies in shells that aren't named, such as most elements' outer s, or in no orbital, as between the atoms. Most metals' empty p shells aren't projected on, so their neighbours' counts and shares take in part of that weight.", "These states are calculated without spin–orbit coupling, which would split Ta 5d.", "The remaining notes are on the crystal's structure and ground state.", "r²SCAN puts the magnetic metals Cr, Fe and Co too low in energy beside many of their compounds, so one that has been made can seem unstable, most of all where that element is among its competing phases.", "r²SCAN can give a metal moments that are too large, or that the real one lacks, and can choose the wrong order."], "values": {"filled_shells": {"Ta 5d": {"electrons_per_atom": 3.9, "centre_eV": -3.3, "lower_mark_eV": -7.3, "upper_mark_eV": -0.8}, "Co 3d": {"electrons_per_atom": 7.8, "centre_eV": -2.37, "lower_mark_eV": -4.6, "upper_mark_eV": -0.6}, "B 2p": {"electrons_per_atom": 2.7, "centre_eV": -3.9, "lower_mark_eV": -6.4, "upper_mark_eV": -1.4}}, "states_at_the_fermi_level_per_eV_per_atom": 0.36, "mean_states_per_eV_per_atom_in_ranges_from_the_fermi_level": {"−1.5 to 0 eV": 0.78, "−0.3 to 0 eV": 0.5, "0 to 0.3 eV": 0.36, "0 to 1.5 eV": 0.46}, "shares_at_the_fermi_level_percent": {"Co 3d": 57, "Ta 5d": 27, "B 2p": 12, "the rest": 4}, "states_at_the_fermi_level_per_eV_per_atom_of_its_element": {"Ta 5d": 0.29, "Co 3d": 0.62, "B 2p": 0.13}}, "structure": {"cell": {"a": 5.916, "b": 3.231, "c": 10.175, "beta": 90.61}, "sites": [["Ta", "2e", 0.0317, 0.25, 0.2102], ["Ta", "2e", 0.5332, 0.25, 0.1197], ["Ta", "2e", 0.6551, 0.25, 0.4184], ["Co", "2e", 0.0006, 0.25, 0.5906], ["Co", "2e", 0.1452, 0.25, 0.9602], ["Co", "2e", 0.6396, 0.25, 0.701], ["B", "2e", 0.2357, 0.25, 0.4195], ["B", "2e", 0.2624, 0.25, 0.7509], ["B", "2e", 0.762, 0.25, 0.9199]], "relaxed_in": "r²SCAN", "starting_structure": "a calculated one from the Alexandria database"}, "ground_state": {"method": "r²SCAN", "program": "our DFT code", "energy_above_hull_meV_per_atom": 20, "magnetic_order": "antiferromagnetic"}, "notes_on_the_results": {"notes": ["Within 1.5 eV of the Fermi level the density of states, per eV and atom and averaged over about 0.1 eV, is highest (1.07) at −1.00 eV. Within 1.5 eV of the Fermi level it is lowest (0.35) at +0.10 eV.", "The remaining notes are on the crystal's structure and ground state.", "The crystal lies 20 meV per atom above another structure of this formula, one built by analogy with a form of TaFeB, in space group P-62m.", "Another structure of this formula, one from the Materials Project in space group Pmmn, lies 11 meV per atom below the crystal."]}, "run_times": {"this_property": ["Our DFT code, r²SCAN single point with density of states (36 atoms, 144 k-points, 847-point k-mesh for the density of states, spin-polarised): 6.8 min on 16 vCPUs (AMD EPYC)."]}}